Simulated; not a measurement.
{"formula": "BiInS3", "space_group": "P2_1/m", "property": "point defect", "of": {"defect": "Sn on In's site"}, "method": {"name": "HSE06 supercell at one k-point, with the atoms held where r²SCAN+rVV10 left them after a search in PBEsol, and corrected for its size", "program": "VASP 6.6.1, with our DFT code for the band gap and the permittivities, and pydefect 0.10.1 for the correction", "known_error": "Twenty donors' levels were 0.13 eV from measured ones on average, but the eight deeper than 0.1 eV were 0.3 off and the worst 1.2."}, "notes": ["Charges from +1 to −1 were calculated, in a supercell of 50 atoms whose images lie 10.2 Å apart. There, at one mean-value k-point, away from Γ, VASP relaxed eleven defect structures with PBEsol, and then, with r²SCAN+rVV10, the best at each charge that the defect held. A relaxation stops, often at its first step in the second functional, once it is predicted to gain under 4 meV more in the first or 8 meV in the second, and that gain is counted. One that runs out of steps may have up to 50 meV left. The size correction (after Kumagai and Oba) uses a static permittivity of 14 to 48 by axis.", "Only the nearest neighbours are listed, so longer bonds may be left out.", "The remaining notes are on the crystal's structure and ground state.", "Without spin–orbit coupling, the gap in r²SCAN+rVV10 of a compound of Pb, Bi or Po can be far wider than the real one, as it is in PbTe and Bi₂Te₃.", "With spin–orbit coupling a gap in r²SCAN+rVV10 is usually too narrow, so it needn't be nearer the real one than the gap without."], "caution": "The crystal's structure or ground state is in some doubt; see the notes after the results.", "values": {"host_band_gap_eV": 1.97, "stable_charges": [1, -1], "transition_levels": [{"charges": "+1/-1", "above_valence_band_eV": 1.5, "below_conduction_band_eV": 0.47}]}, "structure": {"cell": {"a": 6.535, "b": 3.887, "c": 9.791, "beta": 92.66}, "sites": [["Bi", "2e", 0.1092, 0.25, 0.3512], ["In", "2e", 0.7436, 0.25, 0.9946], ["S", "2e", 0.0713, 0.25, 0.851], ["S", "2e", 0.4269, 0.25, 0.1474], ["S", "2e", 0.748, 0.25, 0.4799]], "relaxed_in": "r²SCAN+rVV10", "starting_structure": "a calculated one from the Materials Project"}, "ground_state": {"method": "r²SCAN+rVV10", "program": "our DFT code", "energy_above_hull_meV_per_atom": 29, "magnetic_order": "none"}, "notes_on_the_results": {"notes": ["VASP then ran HSE06 on four of the defect's structures and on the perfect cell, with the atoms held. Those are the states that were stable in r²SCAN or might become so, and the hybrid hasn't tested any other charge. The valence-band top is the perfect cell's highest level, moved by r²SCAN's step from its k-point to the true top, and the gap of 2.0 eV is HSE06's by our DFT code. These values leave out spin–orbit coupling, which narrows the ground state's gap by 0.50 eV.", "As the Fermi level rises through the gap, the defect's charge goes from +1 to −1. (+1/−1) lies 1.50 eV above the valence-band top and 0.47 eV below the conduction-band bottom. It takes more than one electron at once (negative U), and there the charge 0 lies 0.13 eV higher.", "Counting from the valence-band top, the study from r²SCAN+rVV10's energies, in the same gap, has (+1/−1) at 1.46 eV.", "At a charge of +1, it has 6 S at 2.56 to 2.64 Å, where In had 6 S at 2.61 to 2.71 Å. At a charge of −1, it has 6 S at 2.74 to 2.89 Å, where In had 6 S at 2.61 to 2.71 Å.", "The remaining notes are on the crystal's structure and ground state.", "The crystal lies 29 meV per atom above another structure of this formula, one built by analogy with a form of InSbS₃, in space group Pnma."]}, "run_times": {"this_property": ["Our DFT code, r²SCAN single point, 2 runs (10 atoms): 7 s (36 k-points) and 39 s (150 k-points) on 4 vCPUs.", "Our DFT code, r²SCAN single point with band energies (10 atoms, 36 k-points, bands at 102 k-points): 7 s on 16 vCPUs (Intel Xeon).", "Our DFT code, r²SCAN single point with band energies, 4 runs (10 atoms): from 8 s (72 k-points, bands at 4 k-points) to 15 s (36 k-points, bands at 46 k-points) on 4 vCPUs (Intel Xeon), summing to 48 s.", "Our DFT code, HSE06 single point with band energies (10 atoms, 36 k-points, bands at 5 k-points): 73 s on 16 vCPUs (AMD EPYC).", "Our DFT code, r²SCAN DFPT Γ-point phonons, permittivity and Born charges with their ground state (10 atoms, 60 k-points, further k-points of its own for the field's response): 84 s on 4 vCPUs (AMD EPYC 9R45).", "pydefect, finite-size charge corrections, 19 runs: 2 to 3 s each on 4 vCPUs (AMD EPYC), summing to 44 s.", "Its runs, timed or not, include those on the perfect crystal, and the semilocal search for the defect's structures."]}}